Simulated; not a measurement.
{"formula": "RaMnO3", "space_group": "P6_3/mmc", "property": "magnetic ground state among collinear orders", "method": {"name": "r²SCAN+U (U = 1.7 eV on Mn)", "program": "dft", "known_error": "On oxides and halides with a U in our tests, it told rightly whether a magnet has a net moment or is an antiferromagnet in 158 of 184, missed measured ordered moments by 0.3 μB on average, and gave an order to 10 of 11 that really have none."}, "notes": ["The moments are spins alone, and a site's is that within a sphere whose radius is about 0.4 of its atom's shortest bond.", "The values with spin–orbit coupling rest on a further run, with no atom moved and the spins started along c. All the others leave it out.", "Nearly all the compounds of Ra from which the hull is built are copies of like elements' compounds, so a missing competing phase is likelier than usual.", "In our tests on oxides, the gap in r²SCAN with a U missed measured ones by 0.5 eV on average, and was about as often too wide as too narrow."], "caution": "Some of these results are doubtful; see the notes after them.", "values": {"magnetic_order": "antiferromagnetic", "kind_of_order_is_decided_in_this_method": true, "net_moment_μB_per_formula_unit": 0.0, "site_moments_μB": {"Mn": [2.55, -2.55]}, "with_spin_orbit": {"sizes_of_spin_moments_μB": {"Mn": 2.55}}, "without_it_on_the_same_k_points": {"sizes_of_spin_moments_μB": {"Mn": 2.55}}, "list_of_orders": [{"order": "the ground state's order (spins opposed in all of the Mn–Mn pairs at 2.46 Å and 2/3 at 5.85 Å)", "energy_meV_per_magnetic_atom": -97}, {"order": "spins opposed in all of the Mn–Mn pairs at 2.46 Å and none at 5.85 Å", "energy_meV_per_magnetic_atom": -96}, {"order": "spins opposed in half of the Mn–Mn pairs at 2.46 Å and 2/3 at 5.85 Å", "energy_meV_per_magnetic_atom": -48}, {"order": "spins opposed in half of the Mn–Mn pairs at 2.46 Å and none at 5.85 Å", "energy_meV_per_magnetic_atom": -47}, {"order": "parallel spins", "energy_meV_per_magnetic_atom": 0}]}, "structure": {"cell": {"a": 5.861, "c": 4.868}, "sites": [["Ra", "2c", "1/3", "2/3", 0.25], ["Mn", "2a", 0, 0, 0], ["O", "6h", 0.8554, 0.7108, 0.25]], "relaxed_in": "r²SCAN+U (U = 1.7 eV on Mn)", "starting_structure": "a guess, made by putting other elements into another crystal's structure, with its cell estimated from like compounds, by learned potentials and a fit to DFT's volumes"}, "ground_state": {"method": "r²SCAN+U", "program": "dft", "energy_above_hull_meV_per_atom": 0}, "notes_on_the_results": {"notes": ["By their coarse meshes of k-points, the list's energies can be several meV off.", "The crystal's relaxation began in space group P6_3mc with 10 atoms in the primitive cell, and ended within 0.03 Å of the higher symmetry of space group P6_3/mmc.", "Spins are opposed in all of the Mn–Mn pairs at 2.43 Å. The spins form alternating (102) layers, 2.2 Å apart.", "This is the lowest state found from seven collinear starts. The list's distances and energies, per Mn, are from rougher runs with fewer k-points, on the structure relaxed from parallel spins. With the two compared states relaxed and with the full k-points, this state lies 103 meV per Mn below parallel spins. The list leaves out further states, from −1.1 up."]}}